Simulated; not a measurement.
{"formula": "HfTaN", "space_group": "P4/nmm", "property": "phonon-limited electrical resistivity", "method": {"name": "Harmonic phonons and their coupling to the electrons by linear response in PBEsol, with spin–orbit coupling, and then the Boltzmann equation, whose result our own script scales to the converged plasma energy", "program": "dft", "known_error": "In our tests on 16 heavy metals it gave 0.6 to 1.3 times the measured resistivities, and typically 0.85 times."}, "notes": ["The mesh of phonons stands for a supercell 12 Å wide. The electrons' smearing of 0.4 eV, with which the phonons were calculated, can hide a weak charge-density wave. For the sums over the Fermi surface, the phonons and their coupling were interpolated onto a much denser mesh.", "The resistivity that is given without an axis is the inverse of the conductivity's mean over directions, the mean free path is a mean too, and the plasma energy a root mean square.", "In our tests on 19 superconductors, which were without spin–orbit coupling, λ in PBEsol missed the value inferred from experiment by a factor of 1.4 on average.", "It's in PBEsol since we don't run r²SCAN's linear response with spin–orbit coupling."], "caution": "Some of these results are doubtful; see the notes after them.", "structure": {"origin_choice": 2, "cell": {"a": 3.303, "c": 7.74}, "sites": [["Hf", "2c", 0.25, 0.25, 0.1488], ["Ta", "2c", 0.25, 0.25, 0.5876], ["N", "2c", 0.25, 0.25, 0.8664]], "relaxed_in": "r²SCAN", "starting_structure": "a calculated one, made by putting other elements into a structure from the Materials Project or the Crystallography Open Database and relaxing it with the learned potential PET-OMat"}, "values": {"resistivity_300K_microohm_cm": 24, "resistivity_by_axis_300K_microohm_cm": {"a": 21, "c": 33}, "resistivity_rise_300K_percent_per_K": 0.4, "resistivity_77K_microohm_cm": 3.3, "resistivity_of_8nm_wire_along_best_of_three_axes_300K_microohm_cm": 34, "current_weighted_mean_free_path_300K_nm": 5.8, "drude_lifetime_300K_fs": 8.2, "electronic_thermal_conductivity_by_wiedemann_franz_300K_W_per_m_K": 31, "plasma_energy_eV": 5.0, "plasma_energy_by_axis_eV": {"a": 5.3, "c": 4.2}, "root_mean_square_fermi_speed_1e6_m_per_s": 0.53, "states_of_both_spins_at_fermi_level_per_eV_per_atom": 0.47, "electron_phonon_coupling_lambda": 0.51, "transport_electron_phonon_coupling": 0.61, "phonon_energy_below_which_half_of_the_transport_coupling_lies_meV": 17, "phonon_energy_below_which_half_of_the_resistivity_at_77K_lies_meV": 14}, "ground_state": {"method": "r²SCAN", "program": "dft", "energy_above_hull_meV_per_atom": 48, "magnetic_order": "none"}, "notes_on_the_results": {"notes": ["The values aren't for the structure given, but for the one to which it relaxes again in PBEsol without spin–orbit coupling, where its volume is 1.6% smaller.", "The density of states is averaged over much less than 0.1 eV, and a mean over that range differs from it.", "In μΩ cm, the resistivity is 1207 times the transport coupling, λ_tr, over the square of the plasma energy in eV, times 0.89 for how fully 300 K excites the phonons, and times 0.90 for the rest: the current favours the states that scatter least, and the bands change within kT of the Fermi level. The rise with temperature and the value at 77 K are by Ziman's formula, which at 77 K lay 10 to 80% above the full Boltzmann equation in our tests.", "The wire is a square one along a, the best of three directions at right angles, whose walls scatter every electron diffusely. Wires in other directions may differ: in our two tests on cubic metals, they gave up to 7% more in NiAl, and about twice as much in ReO₃.", "The mean free path isn't scaled to the converged plasma energy, and its convergence with the mesh for the Fermi surface wasn't checked. With an eighth of the points on the mesh for the Fermi surface, the resistivity comes out 6% lower, and changes by up to 7% along single directions, and the wire's differs by 1%. That is usually mostly the coarser mesh's own error, and no error bar. The full mesh's density of states is within 3% of the converged one. The phonons' own mesh wasn't refined. At q = (0, 0, 0.5), q = (0.5, 0, 0.5) and q = (0.5, 0.5, 0.5) in the reciprocal axes of the cell that is given, where a distortion would double the primitive cell, the phonons are merely interpolated, so an instability there could be missed."]}, "run_times": {"this_property": ["PBEsol single point, 2 runs (6 atoms): 2 s (100 k-points) and 19 s (1,024 k-points) on 4 vCPUs (Intel Xeon).", "PBEsol relaxation, 2 runs (6 atoms): 14 s (1,024 k-points, 5 steps) and 24 s (432 k-points, 7 steps) on 4 vCPUs.", "PBEsol+SOC DFPT electron–phonon coupling with its ground state, Boltzmann resistivity and Eliashberg equations (6 atoms, 432 k-points, 16-point q-mesh, 8,192-point fine k- and q-mesh): 23 min on 60 vCPUs (AMD EPYC).", "Together these used 23 vCPU-hours."]}}